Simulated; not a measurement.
{"formula": "Pm2ScRhO6", "space_group": "P2_1/c", "property": "refractive index and optical absorption", "method": {"name": "r²SCAN by independent particles, moved to HSE06's gap, without excitons, local fields, phonons or spin–orbit coupling", "program": "our DFT code", "known_error": "We have no test with 4f electrons held in the core, and in our tests on 54 other crystals with direct gaps over 1.2 eV, it missed the refractive index measured below the gap by 3% on average."}, "notes": ["The 4f electrons of Pm are held in the core, so every transition from or to them is missing, and the real crystal can absorb light below these onsets.", "If this gap lies between the filled and the empty d levels of Rh, excitations within that shell can absorb light far below it.", "The onsets share the error of HSE06's gap. In our tests on 13 compounds of Ru, Rh or Os without moments, to which it gave under 2.3 eV, HSE06's gap was always wider than the measured one, by 0.35 eV on average.", "The remaining notes are on the crystal's structure and ground state.", "Pm is calculated as trivalent, with its 4f electrons held in the core, so their moment and levels are left out. Its PAW file is pslibrary's, regenerated with an added f projector that was set by agreement with VASP.", "The gap in r²SCAN is usually too narrow, but the 4f levels that are left out, above all Pr's and Tb's, can really lie inside a wide gap, and make the real one narrower still."], "structure": {"cell": {"a": 5.464, "b": 5.761, "c": 9.496, "beta": 124.18}, "sites": [["Pm", "4e", 0.2695, 0.0648, 0.7506], ["Sc", "2a", 0, 0, 0], ["Rh", "2d", 0.5, 0, 0.5], ["O", "4e", 0.1458, 0.0363, 0.2527], ["O", "4e", 0.2517, 0.7003, 0.0546], ["O", "4e", 0.3605, 0.2001, 0.0534]], "relaxed_in": "r²SCAN", "starting_structure": "a calculated one from the Alexandria database"}, "values": {"refractive_index_at_long_wavelengths": 2.18, "electronic_permittivity": 4.74, "refractive_index_at_589_nm": 2.23, "refractive_index_at_589_nm_by_polarisation": {"perpendicular to the ab plane": 2.21, "along a": 2.23, "along b": 2.26}, "birefringence_at_long_wavelengths": 0.047, "birefringence_at_589_nm": 0.053, "abbe_number": 30, "onset_of_direct_absorption_at_1_per_μm_eV": 3.83, "onset_above_band_gap_eV": 0.21, "onset_of_direct_absorption_at_10_per_μm_eV": 4.34, "direct_absorption_at_589_nm_per_μm": 0, "efficiency_of_an_ideal_solar_cell_0.5_μm_thick_by_direct_absorption_percent": 0.2}, "ground_state": {"method": "r²SCAN", "program": "our DFT code", "energy_above_hull_meV_per_atom": 2, "magnetic_order_without_4f_moments": "none"}, "notes_on_the_results": {"notes": ["Every transition is moved up by 1.51 eV, which makes the least direct gap 3.68 eV, as in HSE06. The band gap in HSE06 is 3.62 eV, and without phonons nothing is absorbed between the two.", "The transition across r²SCAN's least direct gap, at Γ, is forbidden or nearly so: its Kane energy 2|p|²/m is under 0.01 eV. The first transition at that point whose mean Kane energy is 1 eV or more lies 1.75 eV higher.", "Some polarisation reaches 1 per μm at 3.79 eV, and at 3.91 eV all of them do, a spread of 0.12 eV. The first polarisation lies perpendicular to the ab plane and the last along a, 90° apart.", "Up to 11 eV, the mean ε₂, smoothed by 0.1 eV, has peaks of 1.3 at 4.4 eV, 5.8 at 6.4 eV, 6.8 at 8.2 eV and 5.8 at 9.5 eV."]}, "run_times": {"this_property": ["Our DFT code, HSE06 single point with band energies (20 atoms, 40 k-points, bands at 5 k-points): 2.5 min on 16 vCPUs (AMD EPYC).", "Our DFT code, r²SCAN single point with independent-particle optics (20 atoms, 72 k-points, 36-point k-mesh for the optics, 182 bands, k·p interpolation between the k-points): 2.2 min on 4 vCPUs (Intel Xeon).", "Our DFT code, r²SCAN single point with independent-particle optics (20 atoms, 72 k-points, 1 k-point for the optics, 68 empty bands): 64 s on 4 vCPUs (Intel Xeon).", "Together these used 54 vCPU-minutes."]}}